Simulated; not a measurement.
{"material": "amorphous SiO₂/largely crystalline HfO₂ with an oxide layer of 75% Li and 25% Th", "family": "dipole layers between amorphous silica and largely crystalline hafnia", "design": {"dopant": "Th", "codopant": "Li", "share": 75}, "added_cations_1e14_per_cm2": {"Li": 5.44, "Th": 1.81}, "method": "Learned potentials made this structure. NEP89 quenched the two films, and PET-MAD relaxed them, and then, with every mass set to 25 u, melted the middle of the stack at 5000 K, held it at 3200 K for 4.5 ps, cooled it to 1400 K in 9 ps and then to 100 K, and relaxed it. r²SCAN at 500 eV (PAW, Γ point, dipole correction) then relaxed it for up to 12 steps, towards 0.12 eV/Å. Atoms tagged 0 stayed where the potentials put them, and those tagged 2 moved as one body. The undoped stacks' and crystalline oxides' values were calculated beforehand in the DFT code, with the same PAW files. A threshold shift is the vacuum step of a blank, which is the same stack with a layer of HfO₂, less this stack's.", "check_against_measurements": "This method missed its check: for six elements, differences between mean shifts were 0.32 V off, where 0.25 was allowed and predicting no change gives 0.44. That supports a large change's direction, and not its size. The other quantities are unchecked. No measured shift was compared for Li. No measured shift was compared for Th.", "limits": "There is no silicon channel, gate metal or fixed charge, and the layer was put at the interface by hand. The potentials have no explicit long-range electrostatics. PET-MAD's energies favour large dipoles more than r²SCAN's do, so it probably exaggerates differences between layers. The slab's free faces can set its gap. The melt's height is fixed by an assumed volume for each oxide, which the added thickness mostly repeats.", "note": "This is one small glass. Its step scatters from glass to glass by 0.6 to 1.2 V, depending on the layer, so only the mean of many is a prediction. A state's shares are as the DFT code divides it among the atoms, and another division would give other shares.", "zero_of_the_shifts": "The blank only adds HfO₂ to HfO₂, which should shift nothing, yet its vacuum step lies 0.26 ± 0.05 V from that of the stack with no layer, for an unknown cause. So the zero of these shifts is unsure by about that much, and those from the blank were mostly more negative than the measured ones.", "threshold_shift_of_all_cells_V": {"mean": -0.895, "standard_error": 0.072, "cells": 128, "mean_from_the_stack_with_no_layer": -0.631}, "r2SCAN": {"vacuum_step_hafnia_less_silica_eV": -1.341, "slab_gap_eV": 3.556, "highest_filled_state_shares": {"O": 0.93, "Si": 0.04, "Hf": 0.02, "Li": 0.01, "Th": 0.0}, "lowest_empty_state_shares": {"O": 0.44, "Si": 0.0, "Hf": 0.55, "Li": 0.0, "Th": 0.0}, "threshold_shift_V": -0.603, "largest_force_left_eV_per_angstrom": 0.115, "dopants": {"Li": {"effective_coordination_number": 2.96, "oxygen_bond_angstrom": 1.961, "share_of_its_oxygens_on_Si": 0.28, "share_of_its_oxygens_on_Hf": 0.78}, "Th": {"effective_coordination_number": 5.69, "oxygen_bond_angstrom": 2.342, "share_of_its_oxygens_on_Si": 0.07, "share_of_its_oxygens_on_Hf": 0.93}}, "Si_O_Si_bridges": 45, "oxygens_on_one_Si": 7, "O_O_bonds": 0}, "structure_from_the_learned_potentials": {"cell_angstrom": [10.5, 10.5, 28.0], "elements": "O O O O O Si Si O Si Si Si Si O O O O O O Si O O O Si O Si Si O Si Si O O O O O O Si O O O O Si O O O O Si Si Si O O O Si Si Si O O O O O O O Si O O O Si O O Si Si O O Hf Hf O Hf Hf O Hf O O O O O Hf O O O O Hf O O Hf Hf Hf Hf Hf O Hf O O Hf Hf O O O O O O O O Hf O O Hf O Hf O O O O O Hf O O Hf O O O O O Hf O O O O Hf O Hf O O O Hf O Li Li O O Li Li O Th O O Li Th O Li O", "tags": "111000101010110100111100010011000101110011101011010100111101110001110000212121122211121111122121111122212111222222222221211111122122211121121222111111111111111", "positions_angstrom": [[7.377, 0.505, 9.75], [1.19, 7.861, 9.592], [8.794, 7.016, 13.989], [3.056, 2.138, 5.213], [9.836, 2.84, 7.506], [6.588, 8.017, 8.463], [9.299, 6.892, 12.37], [6.633, 6.939, 7.258], [2.701, 8.206, 9.236], [5.746, 5.693, 6.77], [6.024, 3.407, 11.195], [9.728, 3.36, 5.952], [9.584, 9.632, 10.2], [4.776, 3.094, 12.187], [7.892, 8.933, 8.308], [2.787, 1.441, 11.326], [4.562, 0.267, 6.38], [6.863, 2.815, 7.446], [6.319, 6.471, 11.237], [0.834, 3.181, 11.852], [7.306, 2.474, 11.584], [6.262, 7.349, 9.868], [1.737, 2.535, 6.047], [1.404, 1.349, 7.123], [3.181, 6.99, 6.626], [0.532, 6.384, 9.898], [0.522, 5.616, 8.455], [4.098, 9.515, 7.247], [9.685, 9.91, 11.781], [4.024, 0.983, 13.67], [2.936, 9.624, 8.399], [5.341, 8.984, 8.136], [10.031, 4.957, 6.077], [0.32, 0.561, 11.993], [1.696, 6.51, 6.225], [1.153, 1.736, 11.186], [3.563, 8.41, 10.594], [2.55, 7.885, 13.014], [3.284, 7.019, 8.261], [5.412, 4.876, 8.132], [4.179, 1.563, 12.206], [0.64, 1.689, 9.622], [6.551, 4.894, 11.032], [1.871, 3.975, 6.815], [4.387, 4.619, 15.19], [6.883, 3.196, 5.851], [1.099, 4.763, 12.242], [2.67, 4.642, 14.93], [3.531, 8.483, 6.124], [2.299, 4.81, 13.339], [0.426, 2.668, 5.091], [3.921, 7.897, 12.146], [5.512, 3.273, 8.246], [0.095, 1.511, 8.078], [9.642, 6.633, 10.667], [7.591, 7.081, 12.002], [1.544, 5.528, 10.862], [10.299, 5.566, 12.795], [6.562, 4.777, 5.722], [5.442, 0.694, 11.432], [8.138, 10.481, 12.171], [8.58, 10.132, 9.077], [9.449, 0.382, 7.981], [4.343, 6.039, 6.046], [8.344, 2.953, 5.243], [7.089, 0.901, 11.306], [5.483, 2.851, 9.766], [4.845, 6.554, 11.94], [0.892, 5.282, 6.917], [4.426, 1.811, 6.004], [4.299, 2.592, 7.427], [5.72, 2.302, 5.156], [7.351, 1.776, 22.479], [0.364, 1.785, 18.943], [2.098, 0.632, 22.898], [0.097, 5.27, 18.175], [3.851, 1.782, 22.479], [4.037, 5.529, 18.059], [2.133, 8.021, 14.991], [2.095, 5.886, 22.906], [0.348, 3.035, 20.9], [9.098, 8.325, 22.848], [2.436, 1.83, 19.011], [9.952, 8.497, 12.481], [3.665, 3.516, 18.788], [5.603, 0.632, 22.902], [9.537, 1.092, 15.357], [5.695, 10.0, 19.199], [2.2, 9.168, 19.262], [7.468, 3.385, 18.603], [0.401, 8.432, 16.223], [0.346, 5.561, 21.092], [3.846, 7.036, 22.476], [0.301, 8.708, 18.396], [9.099, 9.693, 21.37], [5.609, 3.078, 15.93], [7.54, 0.17, 18.704], [5.641, 3.918, 19.332], [4.814, 9.84, 14.57], [1.412, 6.915, 18.385], [9.096, 5.884, 22.909], [0.348, 1.778, 22.479], [5.6, 9.697, 21.373], [7.017, 1.726, 17.366], [5.598, 5.888, 22.906], [4.08, 8.065, 17.675], [9.402, 7.158, 18.332], [0.728, 0.185, 17.772], [7.351, 0.31, 21.081], [5.598, 3.074, 22.853], [9.099, 3.07, 22.862], [2.098, 9.699, 21.37], [2.095, 8.327, 22.842], [0.347, 8.287, 20.889], [7.349, 7.033, 22.478], [0.347, 0.314, 21.084], [9.098, 4.443, 21.387], [7.358, 3.033, 20.9], [5.594, 8.328, 22.848], [0.173, 3.248, 17.757], [3.849, 8.288, 20.89], [1.957, 3.454, 15.636], [7.714, 0.63, 15.572], [2.023, 4.584, 19.325], [2.682, 9.848, 15.596], [4.71, 6.437, 16.364], [2.469, 6.145, 15.646], [7.353, 8.282, 20.892], [3.847, 5.56, 21.093], [9.199, 9.656, 19.338], [3.852, 0.314, 21.086], [5.598, 4.448, 21.384], [2.1, 3.073, 22.854], [6.837, 9.643, 14.516], [6.598, 2.044, 14.663], [6.806, 4.277, 16.884], [0.346, 7.035, 22.476], [8.918, 4.654, 19.246], [3.201, 7.113, 19.11], [9.097, 0.627, 22.9], [8.78, 1.784, 19.135], [7.35, 5.56, 21.092], [2.095, 4.446, 21.382], [3.85, 3.036, 20.897], [5.967, 8.844, 17.317], [0.18, 2.895, 15.814], [5.002, 8.967, 12.657], [4.258, 2.388, 17.243], [7.073, 8.65, 13.024], [0.443, 0.016, 15.876], [6.498, 7.08, 16.709], [8.695, 7.26, 16.061], [7.888, 9.626, 17.061], [5.191, 10.416, 16.441], [4.805, 9.835, 10.218], [3.434, 0.092, 17.744], [9.946, 5.444, 16.384], [7.965, 6.936, 19.511], [4.248, 7.893, 15.038]]}, "structure_after_r2SCAN": {"cell_angstrom": [10.5, 10.5, 28.0], "elements": "O O O O O Si Si O Si Si Si Si O O O O O O Si O O O Si O Si Si O Si Si O O O O O O Si O O O O Si O O O O Si Si Si O O O Si Si Si O O O O O O O Si O O O Si O O Si Si O O Hf Hf O Hf Hf O Hf O O O O O Hf O O O O Hf O O Hf Hf Hf Hf Hf O Hf O O Hf Hf O O O O O O O O Hf O O Hf O Hf O O O O O Hf O O Hf O O O O O Hf O O O O Hf O Hf O O O Hf O Li Li O O Li Li O Th O O Li Th O Li O", "tags": "111000101010110100111100010011000101110011101011010100111101110001110000212121122211121111122121111122212111222222222221211111122122211121121222111111111111111", "positions_angstrom": [[7.392, 0.494, 9.769], [1.186, 7.854, 9.586], [8.875, 6.97, 14.016], [3.056, 2.138, 5.213], [9.836, 2.84, 7.506], [6.588, 8.017, 8.463], [9.347, 6.861, 12.398], [6.633, 6.939, 7.258], [2.696, 8.204, 9.231], [5.746, 5.693, 6.77], [6.036, 3.377, 11.197], [9.728, 3.36, 5.952], [9.596, 9.617, 10.196], [4.81, 3.049, 12.215], [7.892, 8.933, 8.308], [2.814, 1.409, 11.347], [4.562, 0.267, 6.38], [6.863, 2.815, 7.446], [6.348, 6.44, 11.235], [0.86, 3.163, 11.819], [7.326, 2.454, 11.588], [6.297, 7.348, 9.878], [1.737, 2.535, 6.047], [1.404, 1.349, 7.123], [3.181, 6.99, 6.626], [0.554, 6.368, 9.905], [0.522, 5.616, 8.455], [4.098, 9.515, 7.247], [9.708, 9.891, 11.778], [4.045, 0.913, 13.697], [2.936, 9.624, 8.399], [5.341, 8.984, 8.136], [10.031, 4.957, 6.077], [0.344, 0.54, 11.981], [1.696, 6.51, 6.225], [1.184, 1.711, 11.18], [3.558, 8.372, 10.59], [2.541, 7.77, 13.0], [3.284, 7.019, 8.261], [5.412, 4.876, 8.132], [4.202, 1.519, 12.241], [0.661, 1.671, 9.616], [6.571, 4.862, 11.019], [1.871, 3.975, 6.815], [4.407, 4.441, 15.222], [6.883, 3.196, 5.851], [1.166, 4.73, 12.22], [2.698, 4.478, 14.9], [3.531, 8.483, 6.124], [2.379, 4.731, 13.304], [0.426, 2.668, 5.091], [3.91, 7.827, 12.131], [5.512, 3.273, 8.246], [0.095, 1.511, 8.078], [9.668, 6.597, 10.686], [7.618, 7.025, 12.025], [1.596, 5.513, 10.84], [10.383, 5.546, 12.787], [6.562, 4.777, 5.722], [5.469, 0.661, 11.463], [8.162, 10.453, 12.182], [8.588, 10.125, 9.081], [9.449, 0.382, 7.981], [4.343, 6.039, 6.046], [8.344, 2.953, 5.243], [7.111, 0.879, 11.328], [5.486, 2.837, 9.765], [4.862, 6.507, 11.914], [0.892, 5.282, 6.917], [4.426, 1.811, 6.004], [4.299, 2.592, 7.427], [5.72, 2.302, 5.156], [7.39, 1.46, 22.553], [0.398, 1.53, 19.015], [2.137, 0.316, 22.972], [0.128, 5.001, 18.229], [3.889, 1.467, 22.553], [4.073, 5.288, 18.095], [2.121, 7.852, 14.983], [2.134, 5.57, 22.98], [0.386, 2.72, 20.974], [9.137, 8.01, 22.922], [2.479, 1.581, 19.07], [9.981, 8.476, 12.47], [3.715, 3.281, 18.858], [5.642, 0.316, 22.976], [9.526, 0.86, 15.448], [5.734, 9.697, 19.269], [2.228, 8.888, 19.334], [7.515, 3.1, 18.685], [0.418, 8.186, 16.301], [0.384, 5.245, 21.166], [3.884, 6.72, 22.55], [0.332, 8.437, 18.449], [9.137, 9.378, 21.444], [5.644, 2.916, 16.015], [7.571, -0.125, 18.771], [5.682, 3.655, 19.407], [4.778, 9.716, 14.586], [1.438, 6.641, 18.432], [9.134, 5.568, 22.983], [0.386, 1.463, 22.553], [5.638, 9.381, 21.447], [7.02, 1.46, 17.475], [5.636, 5.572, 22.98], [4.058, 7.824, 17.704], [9.427, 6.871, 18.382], [0.769, -0.076, 17.857], [7.389, -0.005, 21.155], [5.636, 2.758, 22.927], [9.138, 2.755, 22.936], [2.136, 9.384, 21.444], [2.134, 8.011, 22.916], [0.386, 7.971, 20.963], [7.387, 6.717, 22.552], [0.386, -0.002, 21.158], [9.136, 4.127, 21.461], [7.396, 2.718, 20.974], [5.633, 8.012, 22.922], [0.239, 2.975, 17.803], [3.888, 7.972, 20.964], [1.962, 3.268, 15.537], [7.7, 0.424, 15.653], [2.063, 4.327, 19.396], [2.656, 9.67, 15.618], [4.667, 6.276, 16.373], [2.468, 5.967, 15.642], [7.392, 7.967, 20.966], [3.886, 5.244, 21.167], [9.227, 9.352, 19.403], [3.89, -0.002, 21.16], [5.637, 4.132, 21.458], [2.139, 2.757, 22.928], [6.788, 9.535, 14.514], [6.614, 1.876, 14.757], [6.911, 4.029, 16.984], [0.385, 6.719, 22.55], [8.972, 4.363, 19.323], [3.225, 6.845, 19.156], [9.136, 0.311, 22.974], [8.832, 1.496, 19.199], [7.389, 5.244, 21.166], [2.134, 4.13, 21.456], [3.889, 2.72, 20.971], [5.992, 8.62, 17.295], [0.192, 2.722, 15.835], [4.968, 8.912, 12.651], [4.281, 2.186, 17.298], [7.114, 8.594, 13.036], [0.429, -0.227, 15.97], [6.48, 6.858, 16.617], [8.724, 6.986, 16.121], [7.882, 9.363, 17.105], [5.182, 10.214, 16.477], [4.813, 9.791, 10.295], [3.428, -0.131, 17.797], [9.978, 5.168, 16.438], [8.019, 6.621, 19.592], [4.22, 7.744, 15.038]]}, "run_times": ["melt and quench of 2 cells with the learned potential PET-MAD, 64 runs (159 atoms): 2,558 to 6,768 s each on 4 vCPUs (AMD EPYC, Intel Xeon).", "r²SCAN relaxation, 128 runs (159 atoms): 116 to 1,027 s each on 16 vCPUs (AMD EPYC, Intel Xeon).", "HSE06 single point, 4 runs (159 atoms): 545 to 753 s each on 16 vCPUs (Intel Xeon)."]}